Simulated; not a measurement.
{"step": "SiF3* → SiF2* + F*", "face": "Mo(110)", "about": "Part of a network of reactions for the thermal atomic layer deposition of Mo on itself. The slab was cut from the crystal at rev-vdW-DF2's lattice (a = 3.149 Å), and is 6.7 Å thick, with its lowest 50% of atoms held. In rev-vdW-DF2's tests of this slab with Cl, CO and an adatom, a finer k-mesh than the energies' moved an energy of adsorption by up to 0.03 eV (1.5%), a wider cell (where the site was the same) by 0.02 eV (0.8%), and more held layers by 0.02 eV (0.9%), where the percentages are of those energies' mean size. ", "method": "Plane-wave PAW DFT in our DFT code. rev-vdW-DF2 made the structures and vibrations, from starts that learned potentials proposed, and r²SCAN+rVV10, optB88-vdW and RPBE are single points on those structures. optB88-vdW is close kin to rev-vdW-DF2, so their agreement shows little, and RPBE has no dispersion, so it binds large fragments too weakly. A star marks what is adsorbed. Each fragment is alone in its cell on a clean face, where a film that grows is crowded and rough. Energies are electronic, with no zero-point energy unless they say so. The slab is Mo64, with its lowest 32 atoms held, in a cell of 1.12 nm² by 22.5 Å, with a dipole correction. Its k-mesh is 2×2 shifted for structures and 3×3 for energies, which are extrapolated from a Gaussian smearing of 0.2 eV. Each energy had a search for lower electronic states. rev-vdW-DF2's also tested for a magnet, and the other methods have spin only where it found one. Wavenumbers are with the slab held still, so by the reduced mass the stretch of a bond to one of its atoms is too low, by up to about half where that atom is much the lighter. Reactants and products are each at their lowest found, and apart, from runs that aren't among those timed here. Atoms count as bonded within 1.22 times the sum of their covalent radii plus 0.1 Å, and hollows of different stacking aren't told apart.", "search": "The learned potential PET-MAD began 18 scans and 40 guesses with the bonds half made, and refined the lowest, which it also tried at 24 other places. DFT tried 3 of the lowest paths, and a lower one may exist. Moves between sites and conformers are taken to be faster than the step. One calculator jumped between all these structures, which is the likely cause of any warning on its trajectory's energy.", "known_errors": ["Against 15 barriers of small molecules on Ru, Rh, Ir and NiAl, derived from measurements (three are those of functionals that match molecular beams, one of them RPBE), the mean absolute error was 0.41 eV (46% of the mean size) in rev-vdW-DF2, 0.50 (55%) in r²SCAN+rVV10, 0.35 (39%) in optB88-vdW and 0.16 (18%) in RPBE. On average rev-vdW-DF2 put the 7 from the gas 0.56 eV (77%) too low, the 5 splittings on the surface 0.29 eV (31%) too low and the 3 recombinations 0.28 eV (22%) too high. In rev-vdW-DF2, 29 differences between them of over 0.2 eV (0.87 on average) were 58% off, and 86% had the right sign. So rev-vdW-DF2 missed our pass mark (0.2 eV and 25%, with differences under 50% off and 85% right in sign). RPBE met it. Trends between faces are barely tested. No measured case had a halogen, a precursor or a large ligand, or was on Mo or a silicide.", "A random 162 steps were searched again on PET-MAD alone, about three times as hard and from another seed. In rev-vdW-DF2 its top was over 0.1 eV lower (about 14% of a typical barrier) in 24, and that much higher in 11. Only 10 of the lower ones were converged saddles that lead to the products, and those were at most 0.5 eV lower.", "As a test of the program alone, VASP made r²SCAN+rVV10 single points on the same structures for 1099 steps of smaller fragments without spin. Its barriers differed from our DFT code's by a mean 0.004 eV (0.6% of their mean size), and by at most 0.03."], "outcome": "The top is a saddle that was converged on DFT's forces, with a negative curvature along its mode. DFT relaxations from its two sides gave the structures before and after it. Those could stop at 0.05 eV/Å, so either may be a shelf and no true minimum.", "top_above_the_reactants_eV": {"rev-vdW-DF2": 0.57, "r²SCAN+rVV10": 0.63, "optB88-vdW": 0.57, "RPBE": 0.66, "range": "0.09 eV, 15% of their mean size (0.06 eV without RPBE)"}, "reaction_energy_eV": {"rev-vdW-DF2": 0.26, "r²SCAN+rVV10": 0.25, "optB88-vdW": 0.28, "RPBE": 0.32, "range": "0.07 eV, 25% of their mean size (0.03 eV without RPBE)", "signs": "agree"}, "rates": {"about": "By transition-state theory, at kT/h over the highest in free energy of the top and the two sides, with no tunnelling, diffusion or count of equivalent paths. Where two fragments meet, a constant is per site, and is to be multiplied by both coverages. The adsorbate's atoms vibrate harmonically on a rigid slab, with imaginary modes and those under 50 cm⁻¹ raised to that, which understates the entropy of what is loosely bound.", "°C": [200, 300, 400], "forward": {"rev-vdW-DF2_zero_point_change_to_the_top_eV": -0.03, "rev-vdW-DF2_prefactor_over_the_top_at_300_°C_per_s": "6.9e+12", "log10_rate_constant_per_s": {"rev-vdW-DF2": [7.1, 8.1, 8.9], "r²SCAN+rVV10": [6.5, 7.6, 8.4], "optB88-vdW": [7.1, 8.1, 8.8], "RPBE": [6.1, 7.3, 8.2], "range": [1.0, 0.8, 0.7], "range_without_RPBE": [0.6, 0.5, 0.5]}}, "backward": {"rev-vdW-DF2_zero_point_change_to_the_top_eV": 0.0, "rev-vdW-DF2_prefactor_over_the_top_at_300_°C_per_s": "2.7e+12", "log10_rate_constant_per_s": {"rev-vdW-DF2": [9.1, 9.7, 10.1], "r²SCAN+rVV10": [8.4, 9.1, 9.6], "optB88-vdW": [9.2, 9.8, 10.2], "RPBE": [8.8, 9.5, 9.9], "range": [0.8, 0.7, 0.6], "range_without_RPBE": [0.8, 0.7, 0.6]}}}, "in_rev-vdW-DF2": {"apart": {"SiF3*": "F to 1 Mo (×2); Si to 3 Mo", "F*": "F to 3 Mo", "SiF2*": "Si to 3 Mo; F to 1 Mo"}, "along_the_path": {"before": {"eV_against_the_top_on_the_structures_mesh": -0.53, "parting_Si2–F4_Å": 1.68, "bonded": "F to 1 Mo (×2); Si to 3 Mo"}, "top": {"eV_against_the_top_on_the_structures_mesh": 0.0, "parting_Si2–F4_Å": 2.38, "bonded": "F to 1 Mo; Si to 3 Mo; F to 2 Mo"}, "after": {"eV_against_the_top_on_the_structures_mesh": -0.35, "parting_Si2–F4_Å": 4.01, "bonded": "F to 1 Mo; Si to 4 Mo; F to 2 Mo"}}, "at_the_top": {"bonds_to_the_slab_Å": {"F1–Mo(s)": [2.54], "Si2–Mo(s)": [2.41, 2.9, 2.94], "F4–Mo(s)": [2.2, 2.21]}, "own_bonds_Å": {"F1–Si2": 1.65, "Si2–F3": 1.6}, "bader_charge_e": -0.9, "bader_charges_e": {"F1": -0.86, "Si2": 1.55, "F3": -0.85, "F4": -0.74}, "work_function_eV": {"clean": 4.84, "with_it": 5.12}, "d_band_centre_of_the_bonded_atoms_when_clean_eV": -0.21, "largest_move_of_a_slab_atom_Å": 0.1, "wavenumbers_cm-1": "102i 61 79 105 154 184 198 221 337 383 711 867", "structure_Å": "F1 0.00 0.00 2.50; Si2 -0.02 1.62 2.17; F3 0.35 2.23 3.59; F4 2.27 1.13 1.76; Mo(s) 0.01 -0.28 -0.02; Mo(s) -0.88 2.41 0.06; Mo(s) 1.84 2.42 0.03; Mo(s) 2.85 -0.18 0.08"}}, "run_times": ["a search for a fragment's poses with the learned potential PET-MAD (68 atoms): 159 s on 16 vCPUs (AMD EPYC).", "a search for a step's saddles with the learned potential PET-MAD (68 atoms): 449 s on 16 vCPUs (AMD EPYC).", "rev-vdW-DF2 search for a saddle and its ends in our DFT code, with the learned potential PET-MAD choosing the steps (68 atoms): 654 s on 16 vCPUs (AMD EPYC).", "rev-vdW-DF2 relaxation of a slab in our DFT code (64 atoms): 29 s on 16 vCPUs (AMD EPYC).", "rev-vdW-DF2 single point on a slab in our DFT code, with a search for lower electronic states, 3 runs (64 to 68 atoms): 19 to 242 s each on 16 vCPUs (AMD EPYC).", "r²SCAN+rVV10 single point on a slab in our DFT code, with a search for lower electronic states, 2 runs (64 to 68 atoms): 117 to 123 s each on 16 vCPUs (AMD EPYC).", "optB88-vdW single point on a slab in our DFT code, with a search for lower electronic states, 2 runs (64 to 68 atoms): 37 s each on 16 vCPUs (AMD EPYC).", "RPBE single point on a slab in our DFT code, with a search for lower electronic states, 2 runs (64 to 68 atoms): 32 to 34 s each on 16 vCPUs (AMD EPYC).", "rev-vdW-DF2 force constants of an adsorbate by finite differences in our DFT code (68 atoms): 219 s on 16 vCPUs (AMD EPYC)."]}